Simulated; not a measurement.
{"formula": "PtTe2", "space_group": "P6_3mc", "property": "relaxed structure and formation energy", "method": {"name": "r²SCAN+rVV10", "program": "our DFT code", "known_error": "On layered crystals in our tests, it missed measured formation enthalpies by 0.08 eV per atom and volumes by 1.9% on average. Its competing phases and elements may have used any of our builds. Put on one zero, their energies agreed within 0.13 meV per atom in nine of ten, but about one magnetic run in fifty ended in another state."}, "notes": ["The values with spin–orbit coupling rest on a further run, with no atom moved. All the others leave it out. In our tests on six compounds, our DFT code and VASP differed by 0.01 eV per atom on average in the coupling's effect on the formation energy.", "The hull is built from a list of measured and predicted phases of these elements, in the same method. Most of those were relaxed by a learned potential and then loosely by DFT, which in a few left the potential's cell as it was.", "In our tests the cohesive energies of 22 transition metals missed by 0.4 eV per atom on average, and a compound carries its elements' errors in proportion.", "The states at the Fermi level are averaged over about 0.1 eV.", "A label such as Te1 counts that element's sites, in the structure's order.", "The formation energy is relative to fcc Pt and trigonal Te."], "values": {"formation_energy_eV_per_atom": -0.414, "energy_above_hull_meV_per_atom": 13, "cohesive_energy_eV_per_atom": 4.12, "band_gap_eV": 0.0, "states_at_fermi_level_per_eV_per_atom": 0.3, "unenhanced_sommerfeld_coefficient_mJ_per_K2_per_mol_of_atoms": 0.71, "density_g_per_cm3": 9.43, "volume_Å3_per_atom": 26.43, "magnetic_order": "none", "formation_energy_with_spin_orbit_eV_per_atom": -0.389, "band_gap_with_spin_orbit_eV": 0.0, "states_at_fermi_level_with_spin_orbit_per_eV_per_atom": 0.35, "dimensions_of_bonding": 2, "is_polar": true, "nearest_neighbours_Å": {"Pt–Te": 2.69}, "neighbours": {"Pt": "6 Te at 2.69 Å [PtTe₆ octahedron, angles 84 to 96°]", "Te1": "3 Pt at 2.69 Å", "Te2": "3 Pt at 2.69 Å"}, "shortest_distances_of_other_pairs_Å": {"Pt–Pt": 4.0}, "lowest_mixture_of_other_formulas": [{"formula": "Pt2Te3", "space_group": "R-3m", "share_of_atoms": 0.714, "formation_energy_eV_per_atom": -0.415, "structure_is_from": "the Materials Project"}, {"formula": "PtTe5", "space_group": "P2/m", "share_of_atoms": 0.286, "formation_energy_eV_per_atom": -0.175, "structure_is_from": "Alexandria"}], "energy_above_that_mixture_meV_per_atom": -67}, "measured": ["Measured on PtTe2 (layered 1T, P-3m1): band gap 0.5 eV (monolayer, scanning tunneling spectroscopy).", "Measured on PtTe2 (moncheite, P-3m1): density 10.16 g/cm³.", "Measured on PtTe2 (P-3m1): formation enthalpy -14 kcal/mol (298 K).", "Measured on PtTe2 (P-3m1): formation enthalpy -81 kJ/mol (powder, 298.15 K, calorimetry).", "Measured on Te2Pt (P-3m1): volume 24.43 Å³/atom (diffraction)."], "structure": {"cell": {"a": 3.996, "c": 11.471}, "sites": [["Pt", "2b", "1/3", "2/3", 0], ["Te", "2a", 0, 0, 0.1213], ["Te", "2b", "1/3", "2/3", 0.3795]], "relaxed_in": "r²SCAN+rVV10", "before_relaxation": {"source": "a calculated one from the Open Quantum Materials Database", "space_group": "Cmc2_1", "cell": {"a": 3.907, "b": 6.838, "c": 12.015}, "sites": [["Pt", "4a", 0, 0.2155, 0], ["Te", "4a", 0, 0.1161, 0.3803], ["Te", "4a", 0, 0.4536, 0.6202]]}}, "notes_on_the_results": {"notes": ["DFT reaches this structure both by itself and after a learned potential has taken the relaxation's first steps. No distortion of lower symmetry was looked for, except any that an order of spins or orbitals brings, so the crystal may be unstable against one.", "The crystal's relaxation began in space group Cmc2_1 with 6 atoms in the primitive cell, and ended within 0.03 Å of the higher symmetry of space group P6_3mc.", "Through its 6 Te, Pt shares edges with 6 Pt.", "The strongest bonds, judged by their lengths, form layers, and the shortest contact between those is Te–Te at 3.75 Å.", "The crystal lies 13 meV per atom above another structure of this formula, a measured one (COD 1537197) in space group P-3m1. That structure has a formation energy of −0.427 eV per atom and 24.9 Å³ per atom, and is listed with 3 atoms in its primitive cell. On its own mesh of k-points, that structure's gap is zero in r²SCAN+rVV10.", "No lower state came from starting with parallel spins."]}, "run_times": {"relaxation_and_ground_state": ["The learned potential PET-MAD, first guess at the structure, which DFT may not use (6 atoms): 10 s on 4 vCPUs (Intel Xeon).", "Our DFT code, r²SCAN+rVV10 single point, 5 runs (6 atoms): from 11 s (225 k-points, light settings) to 20 s (225 k-points, spin-polarised, light settings) on 4 vCPUs (AMD EPYC), summing to 79 s.", "Our DFT code, r²SCAN+rVV10 relaxation, 3 runs (6 atoms): from 16 s (288 k-points, 7 steps) to 21 s (600 k-points, 5 steps) on 16 vCPUs (AMD EPYC), summing to 53 s.", "Our DFT code, r²SCAN+rVV10 relaxation, 2 runs (6 atoms, 96 k-points, 5 steps): 19 s each on 4 vCPUs (AMD EPYC).", "Our DFT code, r²SCAN+rVV10 single point with band energies (6 atoms, 300 k-points, bands at 264 k-points): 12 s on 16 vCPUs (AMD EPYC).", "Our DFT code, r²SCAN+rVV10 single point with density of states (6 atoms, 180 k-points, 1,440-point k-mesh for the density of states): 13 s on 16 vCPUs (AMD EPYC).", "Our DFT code, r²SCAN+rVV10+SOC single point with density of states (6 atoms, 180 k-points, 1,440-point k-mesh for the density of states): 40 s on 16 vCPUs (AMD EPYC).", "Together these used 40 vCPU-minutes."]}}